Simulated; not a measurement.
{"formula": "Ce2NiO2Se2", "space_group": "P-4m2", "property": "relaxed structure and formation energy", "method": {"name": "r²SCAN", "program": "dft", "known_error": "On magnetic metals in our tests, it missed measured formation enthalpies by 0.08 eV per atom and volumes by 2% on average. Its competing phases and elements may have used any of our builds. Put on one zero, their energies agreed within 0.13 meV per atom in nine of ten, but about one magnetic run in fifty ended in another state."}, "notes": ["A learned potential took the relaxation's first steps, and DFT finished it. No distortion of lower symmetry was looked for, except any that an order of spins or orbitals brings, so the crystal may be unstable against one.", "The hull is built from a list of measured and predicted phases of these elements, in the same method. Most of those were relaxed by a learned potential and then loosely by DFT, which in a few left the potential's cell as it was.", "In our tests the cohesive energies of 22 transition metals missed by 0.4 eV per atom on average, and a compound carries its elements' errors in proportion.", "The states at the Fermi level are averaged over about 0.1 eV.", "A label such as O1 counts that element's sites, in the structure's order.", "Our list of phases has no other structure of this formula, so none was compared.", "r²SCAN leaves the 4f electron of trivalent Ce at the Fermi level, which can make an insulator a metal. A partly filled 4f shell has several states in r²SCAN, and a calculation can end in one that is up to 0.1 eV per atom above the lowest.", "Without a U, r²SCAN can turn an insulating sulfide or selenide with moments into a metal, as r²SCAN did GaV₄S₈ in our tests, though most such metals had no gap in HSE06 either.", "r²SCAN can give a metal moments that are too large, or that the real one lacks, and can choose the wrong order.", "The moment on Ce is the spin alone, without the orbital moment, which opposes the spin and is usually larger."], "caution": "Some of these results are doubtful; see the notes after them.", "values": {"formation_energy_eV_per_atom": -2.503, "energy_above_hull_meV_per_atom": 0, "cohesive_energy_eV_per_atom": 5.84, "band_gap_eV": 0.0, "states_at_fermi_level_per_eV_per_atom": 0.76, "unenhanced_sommerfeld_coefficient_mJ_per_K2_per_mol_of_atoms": 1.78, "density_g_per_cm3": 7.06, "volume_Å3_per_atom": 17.77, "magnetic_order": "ferrimagnetic", "kind_of_order_is_decided_in_this_method": false, "net_moment_μB_per_formula_unit": 0.08, "dimensions_of_bonding": 3, "is_polar": false, "nearest_neighbours_Å": {"Ni–Se": 2.33, "Ce–O": 2.35}, "neighbours": {"Ce": "4 O at 2.35 Å, 4 Se at 3.17 Å and 2 Ni at 3.34 Å [2 more Se at 3.90 to 3.95 Å]", "Ni": "4 Se at 2.33 Å and 4 Ce at 3.34 Å [NiSe₄ tetrahedron, angles 106 to 117°]", "O1": "4 Ce at 2.35 Å", "O2": "4 Ce at 2.35 Å", "Se": "2 Ni at 2.33 Å (117° apart) and 4 Ce at 3.17 Å"}, "shortest_distances_of_other_pairs_Å": {"Ce–Ce": 3.75, "Ni–Ni": 3.98}, "lowest_mixture_of_other_formulas": [{"formula": "Ce4O4Se3", "space_group": "Pbam", "share_of_atoms": 0.786, "formation_energy_eV_per_atom": -3.111, "structure_is_by_analogy": true}, {"formula": "Ni3Se2", "space_group": "R32", "share_of_atoms": 0.179, "formation_energy_eV_per_atom": -0.289, "structure_is_from": "the Materials Project"}, {"formula": "Ni", "share_of_atoms": 0.036}], "energy_above_that_mixture_meV_per_atom": -7}, "structure": {"cell": {"a": 3.979, "c": 7.854}, "sites": [["Ce", "2g", 0, 0.5, 0.3419], ["Ni", "1a", 0, 0, 0], ["O", "1c", 0.5, 0.5, 0.5], ["O", "1d", 0, 0, 0.5], ["Se", "2g", 0, 0.5, 0.8448]], "relaxed_in": "r²SCAN", "before_relaxation": {"source": "a guess, made by putting other elements into another crystal's structure, and relaxing or resizing it with learned potentials", "space_group": "P-4m2", "cell": {"a": 3.944, "c": 7.872}, "sites": [["Ce", "2g", 0, 0.5, 0.3403], ["Ni", "1a", 0, 0, 0], ["O", "1c", 0.5, 0.5, 0.5], ["O", "1d", 0, 0, 0.5], ["Se", "2g", 0, 0.5, 0.8437]]}}, "notes_on_the_results": {"notes": ["Another order lies about as low in the rougher runs, and the net moment is small, so the kind of order isn't decided.", "Through its 4 O and 4 Se, Ce shares faces with 4 Ce, edges with 4 Ce and 2 Ni, and corners with 4 Ce and 4 Ni. Through its 4 Se, Ni shares edges with 4 Ce, and corners with 8 Ce and 4 Ni (Ni–Se–Ni 117°).", "The formation energy is relative to fcc Ce, ferromagnetic fcc Ni, O₂ molecules and trigonal Se.", "The Ce₄O₄Se₃ in the mixture lies 59 meV per atom below a measured form, which is in space group Amm2 (COD 4305044).", "The relaxed crystal is itself among the listed phases, one built by analogy with a form of Ce₂MnO₂Se₂."]}, "run_times": {"relaxation_and_ground_state": ["The learned potential PET-OMat, first guess at the structure, which DFT may not use (7 atoms): 7 s on 4 vCPUs (AMD EPYC).", "r²SCAN single point (7 atoms, 72 k-points, spin-polarised): 43 s on 4 vCPUs (Intel Xeon).", "r²SCAN relaxation (7 atoms, 294 k-points, spin-polarised, 7 steps): 2.2 min on 16 vCPUs (Intel Xeon).", "r²SCAN relaxation (7 atoms, 294 k-points, spin-polarised, 2 steps): 5 s on 16 vCPUs (AMD EPYC).", "r²SCAN single point, 11 runs: from 12 s (7 atoms, 294 k-points, light settings) to 50 s (7 atoms, 784 k-points, spin-polarised) on 4 vCPUs (Intel Xeon), summing to 5.4 min.", "r²SCAN single point, 4 runs (14 atoms, spin-polarised): from 12 s (150 k-points, light settings) to 51 s (192 k-points, light settings) on 16 vCPUs, summing to 2.4 min.", "r²SCAN single point with band energies (7 atoms, 784 k-points, bands at 178 k-points, spin-polarised): 53 s on 16 vCPUs (Intel Xeon).", "r²SCAN single point with band energies, 2 runs (7 atoms, 784 k-points, spin-polarised): 52 s (bands at 6 k-points) and 72 s (bands at 12 k-points) on 4 vCPUs (Intel Xeon).", "Together these used 2.0 vCPU-hours."]}}